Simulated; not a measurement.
{"formula": "TaSe", "space_group": "R-3m", "property": "plasma frequency and Fermi velocity", "method": {"name": "r²SCAN+rVV10", "program": "The DFT code and BoltzTraP2 26.3.1", "known_error": "In our tests on 28 metals, its plasma frequencies missed the measured ones by 13% in the median and were mostly too high, most of all in the magnets Fe and FeSn, at 1.7 and 2.6 times the measured."}, "notes": ["BoltzTraP2 interpolated the bands from 765 irreducible k-points. The sums over the Fermi surface are at 300 K, without spin–orbit coupling. The plasma frequency is Drude's, unscreened. All electrons are taken to have one mean free path λ, which isn't calculated. Correlations that make electrons heavier are left out."], "structure": {"cell": {"a": 3.324, "c": 26.359}, "sites": [["Ta", "6c", 0, 0, 0.1257], ["Se", "6c", 0, 0, 0.3938]], "relaxed_in": "r²SCAN+rVV10", "starting_structure": "a calculated one from the Alexandria database"}, "values": {"plasma_frequency_eV": 1.71, "rms_fermi_velocity_1e5_m_per_s": 2.5, "resistivity_times_mean_free_path_1e-16_ohm_m2": 46.1, "lowest_plasma_frequency_eV": 0.64, "highest_plasma_frequency_eV": 2.05, "resistivity_times_mean_free_path_along_best_axis_1e-16_ohm_m2": 32.7, "resistivity_times_mean_free_path_along_worst_axis_1e-16_ohm_m2": 260}, "ground_state": {"method": "r²SCAN+rVV10", "program": "dft", "energy_above_hull_meV_per_atom": 62, "magnetic_order": "none"}, "notes_on_the_results": {"notes": ["The plasma frequency is 2.05 eV in the ab plane and 0.64 along c, with a root mean square of 1.71. On their own k-mesh, these sums have 0.38 states per eV and atom at the Fermi level.", "The resistivity times λ is 32.7 × 10⁻¹⁶ Ω m² in the ab plane and 260 along c, with a harmonic mean of 46.1."]}, "run_times": {"this_property": ["r²SCAN+rVV10 single point with band energies, 4 runs (4 atoms, 675 k-points): from 13 s (bands at 111 k-points) to 19 s (bands at 320 k-points) on 4 vCPUs (AMD EPYC), summing to 62 s.", "r²SCAN+rVV10 single point with band energies (4 atoms, 675 k-points, bands at 765 k-points): 8 s on 16 vCPUs (AMD EPYC).", "BoltzTraP2, band interpolation and Boltzmann transport, 3 runs (4 atoms, 3 bands): from 3 s (111 irreducible k-points) to 5 s (765 irreducible k-points) on 4 vCPUs (AMD EPYC), summing to 11 s.", "Together these used 7.0 vCPU-minutes."]}}